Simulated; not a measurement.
{"material": "Cu(111) on Ti₂N(101) (anti-rutile structure)", "family": "metal films on conducting carbides and nitrides", "design": {"metal": "Cu(111)", "substrate": "Ti2N(101)"}, "interface": "Cu(111) on Ti₂N(101) (anti-rutile structure)", "metal_structure": "fcc", "model": "A clean film on a clean face, at 0 K. It is strained to a common cell with at least six of its atoms to a layer, and never to a smaller one or a multiple of that, even where the two lattices match, so it usually meets the face at many different sites. The work of adhesion is the work to part them, or twice the metal's surface energy if that is less. The contact angle follows from it by the Young–Dupré equation.", "method": "r²SCAN+rVV10 with PAW at 450 eV, in the DFT code. The learned potential PET-MAD searched for the face's reconstruction and the film's placing, and DFT relaxed the lowest that it found, with the ceramic's lower half held and the film's outer layers rigid. There is no dipole correction. Each material's crystal and surface energy, and an insulator's band edges, were calculated once beforehand, and aren't among this design's timed runs.", "check_against_measurements": {"summary": "The work of adhesion was compared with published wetting, mostly read at second hand (Samsonov 1980, Xiao 1996, Nicholas 1998, Frage 2002, and others). Nearly all is of liquid drops, whose works were divided by 0.78, the median ratio of the liquids' measured tensions to the calculated surface energies. Only six pairs on these crystals were scored, too few for a verdict. Changes between Ag, Cu, Co and Ni on TiN were 0.89 J/m² off, against 1.68 for predicting none. The one change of substrate was 2.7 J/m² off, against a single doubtful angle for Co on ZrN, so the least change is supported only for a change of metal. On TiN and TiC, Ag, Cu, Co and Sn came out 0.5 to 1.2 J/m² too high. Pairs that reacted in the laboratory or were disputed were left out, though some are allowed here, such as Co on TiC. The angle was not scored, and the height is unchecked. Those six are all on the rock salt structure. Two that were found later, Cu on Mo₂C and Ag on Ti₂SnC, were missed by 0.1 and 0.2 J/m². The second was calculated to wet fully, so its value is just twice silver's surface energy. The other structures are unchecked, as are films of Sb, Bi and compounds.", "properties": {"work of adhesion": {"bar": "missed, with an error in a change of 1.30 J/m² where at most 0.45 was allowed, on 4 independent changes where 8 were needed", "least_change_taken_as_resolved": "1.5 J/m²"}}}, "caution": "Some of these results are doubtful; see the notes after them.", "work_of_adhesion_J_per_m2": 2.84, "work_to_part_J_per_m2": 2.84, "work_to_part_before_sides_relax_J_per_m2": 3.4, "work_to_part_by_PET_MAD_J_per_m2": 2.35, "given_back_as_sides_relax_J_per_m2": {"film": 0.39, "ceramic": 0.17}, "contact_angle_degrees": 58, "metal_surface_energy_J_per_m2": 1.85, "ceramic_surface_energy_mean_of_both_faces_J_per_m2": 2.99, "first_layer_above_highest_ceramic_atom_angstrom": 2.06, "first_layer_to_nearest_ceramic_atom": {"Cu–Ti": {"least_angstrom": 2.42, "mean_angstrom": 2.67, "film_atoms": 16, "film_atoms_near_the_least": 12, "near_means_within_angstrom": 0.35}, "Cu–N": {"least_angstrom": 2.18, "mean_angstrom": 3.15, "film_atoms": 16, "film_atoms_near_the_least": 2, "near_means_within_angstrom": 0.35}}, "in_the_top_angstrom_of_a_cell_of_the_bare_face": "2 Ti and 2 N", "area_angstrom2": 85.3, "film_principal_strains": [-0.0066, -0.022], "angle_as_laid_between_film_shortest_in_plane_bond_and_face_shortest_repeat_degrees": 0.0, "k_mesh": [5, 2, 1], "crystals": ["Ti₂N is indexed in P42/mnm, with a = 4.925 Å, c = 3.019 Å, as DFT relaxed it. It started from the Crystallography Open Database's entry 1100031, which PET-MAD relaxed first."], "structure_relaxed_by_PET_MAD": {"cell_angstrom": [[0.0, 4.925, 0.0], [-17.329, 0.0, 0.0], [0.0, 0.0, 28.34]], "elements": ["Ti", "Ti", "Ti", "Ti", "Ti", "Ti", "N", "N", "N", "N", "N", "N", "Ti", "Ti", "Ti", "Ti", "Ti", "Ti", "Ti", "Ti", "Ti", "Ti", "Ti", "Ti", "N", "N", "N", "N", "N", "N", "Ti", "Ti", "Ti", "Ti", "Ti", "Ti", "Ti", "Ti", "Ti", "Ti", "Ti", "Ti", "N", "N", "N", "N", "N", "N", "Ti", "Ti", "Ti", "Ti", "Ti", "Ti", "Ti", "Ti", "Ti", "Ti", "Ti", "Ti", "N", "N", "N", "N", "N", "N", "Ti", "Ti", "Ti", "Ti", "Ti", "Ti", "Cu", "Cu", "Cu", "Cu", "Cu", "Cu", "Cu", "Cu", "Cu", "Cu", "Cu", "Cu", "Cu", "Cu", "Cu", "Cu", "Cu", "Cu", "Cu", "Cu", "Cu", "Cu", "Cu", "Cu", "Cu", "Cu", "Cu", "Cu", "Cu", "Cu", "Cu", "Cu", "Cu", "Cu", "Cu", "Cu", "Cu", "Cu", "Cu", "Cu", "Cu", "Cu", "Cu", "Cu", "Cu", "Cu", "Cu", "Cu", "Cu", "Cu", "Cu", "Cu", "Cu", "Cu", "Cu", "Cu", "Cu", "Cu", "Cu", "Cu", "Cu", "Cu", "Cu", "Cu"], "positions_angstrom": [[-4.244, 3.407, 5.503], [-10.02, 3.407, 5.503], [-15.796, 3.407, 5.503], [-1.361, 3.975, 5.5], [-7.138, 3.975, 5.5], [-12.914, 3.975, 5.5], [-0.214, 2.407, 5.941], [-5.99, 2.407, 5.941], [-11.767, 2.407, 5.941], [-3.103, 0.056, 5.941], [-8.88, 0.056, 5.941], [-14.656, 0.056, 5.941], [-1.957, 1.556, 6.743], [-7.734, 1.556, 6.743], [-13.51, 1.556, 6.743], [-4.846, 0.906, 6.745], [-10.623, 0.906, 6.745], [-16.399, 0.906, 6.745], [-0.134, 3.438, 7.863], [-5.91, 3.438, 7.863], [-11.686, 3.438, 7.863], [-3.022, 3.948, 7.863], [-8.798, 3.948, 7.863], [-14.575, 3.948, 7.863], [-1.834, 2.455, 8.602], [-7.61, 2.455, 8.602], [-13.387, 2.455, 8.602], [-4.722, 0.007, 8.602], [-10.498, 0.007, 8.602], [-16.274, 0.007, 8.602], [-3.486, 1.462, 9.362], [-9.263, 1.462, 9.362], [-15.039, 1.462, 9.362], [-0.598, 1.001, 9.362], [-6.374, 1.001, 9.362], [-12.151, 1.001, 9.362], [-1.754, 3.456, 10.417], [-7.53, 3.445, 10.426], [-13.311, 3.458, 10.417], [-4.647, 3.931, 10.417], [-10.42, 3.933, 10.417], [-16.194, 3.945, 10.426], [-3.414, 2.478, 11.181], [-9.186, 2.476, 11.188], [-14.967, 2.496, 11.195], [-0.521, 4.915, 11.187], [-6.303, 4.894, 11.195], [-12.079, 4.912, 11.18], [-5.074, 1.453, 11.919], [-10.842, 1.462, 11.92], [-16.627, 1.482, 11.921], [-2.177, 1.002, 11.92], [-7.961, 0.986, 11.924], [-13.74, 1.01, 11.918], [-3.325, 3.418, 13.03], [-9.112, 3.415, 13.049], [-14.857, 3.427, 13.084], [-0.443, 3.979, 13.049], [-6.193, 3.961, 13.084], [-11.989, 3.975, 13.03], [-5.008, 2.436, 13.723], [-10.825, 2.459, 13.723], [-16.588, 2.491, 13.776], [-2.156, 4.933, 13.724], [-7.924, 4.901, 13.778], [-13.674, 4.955, 13.725], [-0.866, 1.443, 14.423], [-6.666, 1.475, 14.403], [-12.47, 1.506, 14.403], [-3.799, 0.963, 14.404], [-9.532, 1.028, 14.423], [-15.332, 0.99, 14.4], [-16.496, 3.678, 15.691], [-31.639, 2.414, 16.448], [-20.822, 3.708, 16.522], [-18.657, 2.478, 16.677], [-16.522, 6.094, 16.671], [-31.663, 4.863, 16.623], [-25.156, 3.714, 15.679], [-22.998, 2.532, 16.622], [-20.779, 6.187, 16.797], [-18.628, 4.886, 16.623], [-29.485, 3.688, 16.522], [-27.292, 2.511, 16.622], [-25.184, 6.229, 16.673], [-22.974, 4.98, 16.444], [-29.439, 6.133, 16.793], [-27.314, 4.919, 16.68], [-17.23, 4.904, 18.716], [-32.423, 3.677, 18.639], [-21.595, 4.921, 18.701], [-19.417, 3.702, 18.711], [-17.219, 2.474, 18.681], [-32.393, 6.156, 18.686], [-25.885, 4.942, 18.693], [-23.761, 3.734, 18.628], [-21.583, 2.494, 18.737], [-19.369, 6.156, 18.763], [-30.247, 4.914, 18.737], [-28.082, 3.706, 18.711], [-25.895, 2.51, 18.71], [-23.729, 6.18, 18.69], [-30.257, 2.486, 18.696], [-28.034, 6.178, 18.762], [-17.974, 6.168, 20.784], [-15.808, 4.937, 20.784], [-22.306, 6.168, 20.784], [-20.14, 4.937, 20.784], [-17.974, 3.705, 20.784], [-15.808, 2.474, 20.784], [-26.638, 6.168, 20.784], [-24.472, 4.937, 20.784], [-22.306, 3.705, 20.784], [-20.14, 2.474, 20.784], [-30.97, 6.168, 20.784], [-28.804, 4.937, 20.784], [-26.638, 3.705, 20.784], [-24.472, 2.474, 20.784], [-30.97, 3.705, 20.784], [-28.804, 2.474, 20.784], [-16.53, 3.705, 22.84], [-31.693, 2.474, 22.84], [-20.862, 3.705, 22.84], [-18.696, 2.474, 22.84], [-16.53, 6.168, 22.84], [-31.693, 4.937, 22.84], [-25.194, 3.705, 22.84], [-23.028, 2.474, 22.84], [-20.862, 6.168, 22.84], [-18.696, 4.937, 22.84], [-29.526, 3.705, 22.84], [-27.36, 2.474, 22.84], [-25.194, 6.168, 22.84], [-23.028, 4.937, 22.84], [-29.526, 6.168, 22.84], [-27.36, 4.937, 22.84]]}, "structure_relaxed_by_DFT": {"cell_angstrom": [[0.0, 4.925, 0.0], [-17.329, 0.0, 0.0], [0.0, 0.0, 28.34]], "elements": ["Ti", "Ti", "Ti", "Ti", "Ti", "Ti", "N", "N", "N", "N", "N", "N", "Ti", "Ti", "Ti", "Ti", "Ti", "Ti", "Ti", "Ti", "Ti", "Ti", "Ti", "Ti", "N", "N", "N", "N", "N", "N", "Ti", "Ti", "Ti", "Ti", "Ti", "Ti", "Ti", "Ti", "Ti", "Ti", "Ti", "Ti", "N", "N", "N", "N", "N", "N", "Ti", "Ti", "Ti", "Ti", "Ti", "Ti", "Ti", "Ti", "Ti", "Ti", "Ti", "Ti", "N", "N", "N", "N", "N", "N", "Ti", "Ti", "Ti", "Ti", "Ti", "Ti", "Cu", "Cu", "Cu", "Cu", "Cu", "Cu", "Cu", "Cu", "Cu", "Cu", "Cu", "Cu", "Cu", "Cu", "Cu", "Cu", "Cu", "Cu", "Cu", "Cu", "Cu", "Cu", "Cu", "Cu", "Cu", "Cu", "Cu", "Cu", "Cu", "Cu", "Cu", "Cu", "Cu", "Cu", "Cu", "Cu", "Cu", "Cu", "Cu", "Cu", "Cu", "Cu", "Cu", "Cu", "Cu", "Cu", "Cu", "Cu", "Cu", "Cu", "Cu", "Cu", "Cu", "Cu", "Cu", "Cu", "Cu", "Cu", "Cu", "Cu", "Cu", "Cu", "Cu", "Cu"], "positions_angstrom": [[-4.244, 3.407, 5.503], [-10.02, 3.407, 5.503], [-15.796, 3.407, 5.503], [-1.361, 3.975, 5.5], [-7.138, 3.975, 5.5], [-12.914, 3.975, 5.5], [-0.214, 2.407, 5.941], [-5.99, 2.407, 5.941], [-11.767, 2.407, 5.941], [-3.103, 0.056, 5.941], [-8.88, 0.056, 5.941], [-14.656, 0.056, 5.941], [-1.957, 1.556, 6.743], [-7.734, 1.556, 6.743], [-13.51, 1.556, 6.743], [-4.846, 0.906, 6.745], [-10.623, 0.906, 6.745], [-16.399, 0.906, 6.745], [-0.134, 3.438, 7.863], [-5.91, 3.438, 7.863], [-11.686, 3.438, 7.863], [-3.022, 3.948, 7.863], [-8.798, 3.948, 7.863], [-14.575, 3.948, 7.863], [-1.834, 2.455, 8.602], [-7.61, 2.455, 8.602], [-13.387, 2.455, 8.602], [-4.722, 0.007, 8.602], [-10.498, 0.007, 8.602], [-16.274, 0.007, 8.602], [-3.486, 1.462, 9.362], [-9.263, 1.462, 9.362], [-15.039, 1.462, 9.362], [-0.598, 1.001, 9.362], [-6.374, 1.001, 9.362], [-12.151, 1.001, 9.362], [-1.758, 3.458, 10.416], [-7.534, 3.438, 10.429], [-13.316, 3.456, 10.415], [-4.652, 3.932, 10.415], [-10.422, 3.929, 10.416], [-16.199, 3.95, 10.429], [-3.423, 2.478, 11.178], [-9.196, 2.465, 11.19], [-14.976, 2.501, 11.195], [-0.532, 4.922, 11.189], [-6.312, 4.887, 11.195], [-12.088, 4.909, 11.178], [-5.096, 1.455, 11.895], [-10.869, 1.466, 11.903], [-16.648, 1.496, 11.906], [-2.205, 0.996, 11.902], [-7.984, 0.966, 11.906], [-13.76, 1.009, 11.895], [-3.336, 3.414, 13.018], [-9.122, 3.399, 13.042], [-14.87, 3.431, 13.079], [-0.458, 3.99, 13.042], [-6.203, 3.959, 13.08], [-12.0, 3.974, 13.019], [-5.015, 2.441, 13.712], [-10.835, 2.463, 13.718], [-16.607, 2.497, 13.769], [-2.171, 4.927, 13.718], [-7.943, 4.892, 13.77], [-13.68, 4.948, 13.712], [-0.902, 1.469, 14.411], [-6.686, 1.471, 14.383], [-12.492, 1.509, 14.392], [-3.828, 0.954, 14.391], [-9.567, 0.995, 14.41], [-15.35, 0.996, 14.384], [-16.484, 3.65, 15.622], [-31.619, 2.431, 16.406], [-20.795, 3.703, 16.521], [-18.63, 2.459, 16.671], [-16.503, 6.069, 16.651], [-31.636, 4.88, 16.567], [-25.145, 3.752, 15.621], [-22.971, 2.524, 16.564], [-20.748, 6.179, 16.758], [-18.602, 4.868, 16.579], [-29.46, 3.704, 16.518], [-27.266, 2.538, 16.575], [-25.168, 6.261, 16.65], [-22.954, 4.973, 16.409], [-29.413, 6.153, 16.76], [-27.295, 4.948, 16.673], [-17.221, 4.897, 18.684], [-32.413, 3.681, 18.575], [-21.58, 4.916, 18.665], [-19.402, 3.696, 18.673], [-17.204, 2.462, 18.663], [-32.38, 6.154, 18.656], [-25.868, 4.943, 18.662], [-23.748, 3.724, 18.576], [-21.574, 2.489, 18.69], [-19.363, 6.145, 18.728], [-30.238, 4.917, 18.69], [-28.067, 3.709, 18.672], [-25.886, 2.508, 18.684], [-23.716, 6.177, 18.655], [-30.245, 2.49, 18.665], [-28.027, 6.186, 18.728], [-17.979, 6.166, 20.734], [-15.813, 4.934, 20.734], [-22.312, 6.166, 20.734], [-20.146, 4.934, 20.734], [-17.979, 3.703, 20.734], [-15.813, 2.472, 20.734], [-26.644, 6.166, 20.734], [-24.478, 4.934, 20.734], [-22.312, 3.703, 20.734], [-20.146, 2.472, 20.734], [-30.976, 6.166, 20.734], [-28.81, 4.934, 20.734], [-26.644, 3.703, 20.734], [-24.478, 2.472, 20.734], [-30.976, 3.703, 20.734], [-28.81, 2.472, 20.734], [-16.535, 3.703, 22.79], [-31.698, 2.472, 22.79], [-20.868, 3.703, 22.79], [-18.702, 2.472, 22.79], [-16.535, 6.166, 22.79], [-31.698, 4.934, 22.79], [-25.2, 3.703, 22.79], [-23.034, 2.472, 22.79], [-20.868, 6.166, 22.79], [-18.702, 4.934, 22.79], [-29.532, 3.703, 22.79], [-27.366, 2.472, 22.79], [-25.2, 6.166, 22.79], [-23.034, 4.934, 22.79], [-29.532, 6.166, 22.79], [-27.366, 4.934, 22.79]]}, "notes_on_the_results": {"warnings": ["The first layer has been pulled out of shape. For 2 of its 16 Cu, the nearest atom of the film's other layers is 3.27 Å away, against 2.50 Å as it was laid. Parting the film just behind that layer wasn't calculated."]}, "run_times": ["search of a film's placings with PET-MAD (136 atoms): 61 s on 16 vCPUs (Intel Xeon).", "r²SCAN+rVV10 relaxation of a slab, 5 runs (64 to 136 atoms): 42 to 771 s each on 16 vCPUs (AMD EPYC, Intel Xeon)."]}